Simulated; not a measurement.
{"formula": "La6SiAs2Se3", "space_group": "C2/m", "property": "optical response and colour of a metal", "method": {"name": "r²SCAN+rVV10", "program": "dft", "known_error": "In our tests on 21 metals, its reflectance near 633 nm missed the measured one by 4 percentage points in the median, but by 19 to 28 in copper, TiN and AuAl₂, and in an earlier test by 38 in VN."}, "notes": ["The spectrum is that of independent particles, without local fields or spin–orbit coupling. The free electrons' damping isn't calculated, but taken as 0.1 eV. The transitions between bands are smeared by 0.1 eV, and their lifetimes, which would smooth peaks and dips, are left out.", "A reflectance is a flat surface's at normal incidence, and the colour is that of its mirror reflection in daylight. They and ε are means over polarisations. The film is free-standing and has that mean ε, and the sunlight is AM1.5G. The sphere is far smaller than the wavelength, and a value for a range is a mean over photon energy.", "r²SCAN+rVV10 misplaces the f levels of La, so the transitions from or to them are unreliable.", "The lowest plasmon is taken as the first energy at which ε₁ rises through zero with an ε₂ under 2, or under 5 if that zero is sharp. The strongest peak of energy loss can lie far higher."], "values": {"unscreened_plasma_energy_of_free_electrons_eV": 3.57, "least_unscreened_plasma_energy_over_polarisations_eV": 3.49, "polarisation_of_plasmon_and_onset": "none, as they are those of the mean ε", "lowest_plasmon_eV": 1.07, "interband_onset_eV": null, "width_of_clear_window_above_plasmon_eV": 0.0, "reflectance_percent": {"450 nm": 30, "550 nm": 27, "633 nm": 23, "650 nm": 24}, "permittivity_at_633_nm": {"ε1": 5.6, "ε2": 4.4}, "interband_ε2": {"0.5 eV": 1.6, "0.75 eV": 0.91, "1 eV": 1.5, "1.25 eV": 3.5, "1.5 eV": 4.7, "2 eV": 4.1, "3 eV": 7.3, "5 eV": 7.8}, "colour_CIELAB": {"L*": 58, "a*": -3, "b*": -6, "C*": 7}, "sunlight_absorbed_by_an_opaque_piece_percent": 67, "daylight_through_a_10_nm_film_percent": 58, "width_of_hyperbolic_range_eV": 0.0, "absorption_of_a_small_sphere_in_water_um2_per_um3": {"400 to 700 nm": 11, "700 to 1350 nm": 13}, "mean_interband_ε2_from_800_to_2500_nm": 2.3}, "structure": {"cell": {"a": 18.957, "b": 4.342, "c": 8.707, "beta": 103.4}, "sites": [["La", "4i", 0.1631, 0, 0.0864], ["La", "4i", 0.1682, 0, 0.5783], ["La", "4i", 0.4986, 0, 0.7576], ["Si", "2a", 0, 0, 0], ["As", "4i", 0.3324, 0, 0.665], ["Se", "2c", 0, 0, 0.5], ["Se", "4i", 0.3324, 0, 0.1677]], "relaxed_in": "r²SCAN+rVV10", "starting_structure": "a calculated one from the Alexandria database"}, "ground_state": {"method": "r²SCAN+rVV10", "program": "dft", "energy_above_hull_meV_per_atom": 7, "magnetic_order": "none"}, "notes_on_the_results": {"notes": ["The free electrons' plasma energy is 3.57 eV (3.7 along b, 3.6 nearly perpendicular to the bc plane and 3.5 at 5° from c). With the transitions between bands, the lowest plasmon lies at 1.07 eV, where the mean ε₁ rises through zero and ε₂, with the free electrons' part, is 2.8. With such a loss a zero counts only if its width is under a fifth of its energy, and this one's width is 0.21 eV, which depends on the assumed damping.", "Up to 8 eV, the mean ε₂ of the transitions between bands has local peaks of 7.3 at 2.9 eV, 8.7 at 5.6 eV and 8.0 at 6.8 eV. It is already over 1 at 0.3 eV, the lowest energy that is looked at, so no onset is given. But it falls under 1 higher up. Counting only energies below 5 eV, it stays there longest from 0.63 eV, and that stretch ends at 0.84 eV. It is over 1 at the plasmon, so no clear window, in which it would stay under 1, opens there.", "Between 0.5 and 5 eV, a small sphere of it in water absorbs with its most prominent peak at 0.96 eV, where its cross-section for each volume is 39 μm² per μm³ and ε is −3.4 + 2.3i for the polarisation that absorbs most. The sphere's plasmon needs ε₁ near −3.5 and a small ε₂.", "From 6.62 eV to 6.93 eV, ε₁ is negative for one polarisation and positive for another. But to count as hyperbolic it has to be larger in size than ε₂ in both, and no such range is 0.05 eV wide. Within that stretch it comes nearest at 6.79 eV, where ε is −1.0 + 7.9i along b and 1.1 + 8.2i at 37° from a."]}, "run_times": {"this_property": ["r²SCAN+rVV10 single point with independent-particle optics (12 atoms, 200 k-points, 100-point k-mesh for the optics, 242 bands, k·p interpolation between the k-points): 1.9 min on 16 vCPUs (AMD EPYC)."]}}